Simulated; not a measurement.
{"formula": "TaRhSn", "space_group": "F-43m", "property": "band gap", "method": {"name": "HSE06, without phonons or spin–orbit coupling, but for the values that name the coupling", "program": "dft", "known_error": "In our tests on 13 compounds of Ru, Rh or Os without moments, to which it gave under 2.3 eV, HSE06's gap was always wider than the measured one, by 0.35 eV on average."}, "notes": ["The change that spin–orbit coupling makes to the gap is from HSE06 made self-consistent with it."], "structure": {"cell": {"a": 6.155}, "sites": [["Ta", "4a", 0, 0, 0], ["Rh", "4c", 0.25, 0.25, 0.25], ["Sn", "4b", 0.5, 0.5, 0.5]], "relaxed_in": "r²SCAN", "starting_structure": "a calculated one from the Materials Project"}, "values": {"band_gap_eV": 1.62, "gap_type": "indirect", "valence_top_at": "Γ", "conduction_bottom_at": "X", "least_direct_gap_eV": 2.09, "least_direct_gap_at": "X", "band_gap_with_spin_orbit_eV": 1.45, "least_direct_gap_with_spin_orbit_eV": 1.79}, "ground_state": {"method": "r²SCAN", "program": "dft", "energy_above_hull_meV_per_atom": 0, "band_gap_eV": 1.22, "band_gap_with_spin_orbit_eV": 1.12, "magnetic_order": "none"}, "run_times": {"this_property": ["HSE06 single point with band energies (3 atoms, 6×6×6 k-mesh, bands at 1 k-point): 9 s on 16 vCPUs (AMD EPYC).", "HSE06 single point (3 atoms, 4×4×4 k-mesh): 3 s on 16 vCPUs (AMD EPYC).", "HSE06+SOC single point (3 atoms, 4×4×4 k-mesh): 16 s on 16 vCPUs (Intel Xeon).", "Together these used 7.5 vCPU-minutes."]}}